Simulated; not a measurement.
{"formula": "BaRh6As4", "space_group": "P-6m2", "property": "optical response and colour of a metal", "method": {"name": "r²SCAN", "program": "dft", "known_error": "In our tests on 21 metals, its reflectance near 633 nm missed the measured one by 4 percentage points in the median, but by 19 to 28 in copper, TiN and AuAl₂, and in an earlier test by 38 in VN."}, "notes": ["The spectrum is that of independent particles, without local fields or spin–orbit coupling. The free electrons' damping isn't calculated, but taken as 0.1 eV. The transitions between bands are smeared by 0.1 eV, and their lifetimes, which would smooth peaks and dips, are left out.", "A reflectance is a flat surface's at normal incidence, and the colour is that of its mirror reflection in daylight. They and ε are means over polarisations. The film is free-standing and has that mean ε, and the sunlight is AM1.5G. The sphere is far smaller than the wavelength, and a value for a range is a mean over photon energy.", "The lowest plasmon is taken as the first energy at which ε₁ rises through zero with an ε₂ under 2, or under 5 if that zero is sharp. The strongest peak of energy loss can lie far higher. Over 8 eV ε₁ often grazes zero, so the plasmon can be many eV wide, and another zero could have counted. Its energy hasn't been tested against measurement."], "structure": {"cell": {"a": 7.28, "c": 3.895}, "sites": [["Ba", "1a", 0, 0, 0], ["Rh", "3j", 0.5346, 0.4654, 0], ["Rh", "3k", 0.2042, 0.7958, 0.5], ["As", "1c", "1/3", "2/3", 0], ["As", "3k", 0.8054, 0.1946, 0.5]], "relaxed_in": "r²SCAN", "starting_structure": "a calculated one from the Open Quantum Materials Database"}, "values": {"unscreened_plasma_energy_of_free_electrons_eV": 3.14, "least_unscreened_plasma_energy_over_polarisations_eV": 3.09, "polarisation_of_plasmon_and_onset": "none, as they are those of the mean ε", "lowest_plasmon_eV": 23.17, "interband_onset_eV": null, "reflectance_percent": {"450 nm": 52, "550 nm": 55, "633 nm": 51, "650 nm": 52}, "permittivity_at_633_nm": {"ε1": 6.8, "ε2": 22}, "interband_ε2": {"0.5 eV": 53, "0.75 eV": 28, "1 eV": 22, "1.25 eV": 19, "1.5 eV": 27, "2 eV": 22, "3 eV": 14, "5 eV": 8.4}, "colour_CIELAB": {"L*": 78, "a*": -4, "b*": 2, "C*": 4}, "sunlight_absorbed_by_an_opaque_piece_percent": 46, "daylight_through_a_10_nm_film_percent": 19, "width_of_hyperbolic_range_eV": 0.0, "absorption_of_a_small_sphere_in_water_um2_per_um3": {"400 to 700 nm": 13, "700 to 1350 nm": 4.6}, "mean_interband_ε2_from_800_to_2500_nm": 26}, "ground_state": {"method": "r²SCAN", "program": "dft", "energy_above_hull_meV_per_atom": 98, "magnetic_order": "none"}, "notes_on_the_results": {"notes": ["The free electrons' plasma energy is 3.14 eV (3.1 across c and 3.3 along c). The mean ε₁ first rises through zero at 0.81 eV, but with an ε₂ of 29 that is too damped to count as a plasmon. The lowest zero that is sharp, or has little loss, is the plasmon at 23.17 eV.", "Up to 8 eV, the mean ε₂ of the transitions between bands has a local peak of 28 at 1.6 eV. It is already over 1 at 0.3 eV, the lowest energy that is looked at, so no onset is given. A clear window, in which it stays under 1 just above the plasmon, is looked for only where the plasmon lies under 5 eV.", "The absorption of a small sphere of it in water has no strong, clear peak between 0.5 and 5 eV, but rises to 53 μm² per μm³ by 5 eV. The sphere's plasmon needs ε₁ near −3.5 and a small ε₂.", "From 6.59 eV to 7.47 eV, ε₁ is negative for one polarisation and positive for another, and that is the widest of several such stretches. But to count as hyperbolic it has to be larger in size than ε₂ in both, and no such range is 0.05 eV wide. Within that stretch it comes nearest at 6.82 eV, where ε is 1.2 + 7.5i across c and −1.3 + 7.4i along c."]}, "run_times": {"this_property": ["r²SCAN single point with independent-particle optics (11 atoms, 396 k-points, 177 bands, k·p interpolation between the k-points): 4.0 min on 4 vCPUs (Intel Xeon)."]}}